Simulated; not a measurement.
{"formula": "Ca2ZnAsP", "space_group": "Cmc2_1", "property": "relaxed structure and formation energy", "method": {"name": "r²SCAN", "program": "dft", "known_error": "On compounds other than oxides and halides in our tests, it missed measured formation enthalpies by 0.06 eV per atom and volumes by 1.6% on average. Its competing phases and elements may have used any of our builds. Put on one zero, their energies agreed within 0.13 meV per atom in nine of ten, but about one magnetic run in fifty ended in another state."}, "notes": ["A learned potential took the relaxation's first steps, and DFT finished it. No distortion of lower symmetry was looked for, except any that an order of spins or orbitals brings, so the crystal may be unstable against one.", "The hull is built from a list of measured and predicted phases of these elements, in the same method. Most of those were relaxed by a learned potential and then loosely by DFT, which in a few left the potential's cell as it was.", "A label such as Ca1 counts that element's sites, in the structure's order.", "Our list of phases has no other structure of this formula, so none was compared.", "The gap in r²SCAN is typically 20 to 30% too narrow, by our tests."], "structure": {"cell": {"a": 4.108, "b": 15.558, "c": 7.16}, "sites": [["Ca", "4a", 0, 0.0335, 0], ["Ca", "4a", 0, 0.2079, 0.3452], ["Zn", "4a", 0, 0.4044, 0.1561], ["As", "4a", 0, 0.4347, 0.7932], ["P", "4a", 0, 0.169, 0.7381]], "relaxed_in": "r²SCAN", "before_relaxation": {"source": "a calculated one from the Open Quantum Materials Database", "space_group": "Cmc2_1", "cell": {"a": 4.121, "b": 15.608, "c": 7.167}, "sites": [["Ca", "4a", 0, 0.0337, 0], ["Ca", "4a", 0, 0.2079, 0.349], ["Zn", "4a", 0, 0.4037, 0.1584], ["As", "4a", 0, 0.434, 0.7928], ["P", "4a", 0, 0.1704, 0.7422]]}}, "values": {"formation_energy_eV_per_atom": -1.163, "energy_above_hull_meV_per_atom": 0, "cohesive_energy_eV_per_atom": 3.54, "band_gap_eV": 1.2, "gap_is_direct": false, "least_direct_gap_eV": 1.45, "density_g_per_cm3": 3.65, "volume_Å3_per_atom": 22.88, "magnetic_order": "none", "dimensions_of_bonding": 3, "is_polar": true, "nearest_neighbours_Å": {"Zn–P": 2.42, "Zn–As": 2.64, "Ca–P": 2.82}, "neighbours": {"Ca1": "1 P at 2.82 Å, 4 As (2 at 2.96 and 2 at 2.98 Å) and 2 Zn at 3.08 Å [1 more P at 3.58 Å]", "Ca2": "3 P (1 at 2.88 and 2 at 2.91 Å) and 2 As at 3.05 Å [CaP₃As₂ square pyramid]", "Zn": "2 P at 2.42 Å, 2 As at 2.64 and 2.69 Å and 2 Ca at 3.08 Å [ZnP₂As₂ tetrahedron, angles 101 to 116°]", "As": "2 Zn at 2.64 and 2.69 Å (122° apart) and 6 Ca (2 at 2.96, 2 at 2.98 and 2 at 3.05 Å)", "P": "2 Zn at 2.42 Å (116° apart) and 4 Ca (1 at 2.82, 1 at 2.88 and 2 at 2.91 Å)"}, "shortest_distances_of_other_pairs_Å": {"Ca–Ca": 3.67}, "lowest_mixture_of_other_formulas": [{"formula": "Ca2ZnAs2", "space_group": "Cmc2_1", "share_of_atoms": 0.5, "formation_energy_eV_per_atom": -1.163, "structure_is_by_analogy": true}, {"formula": "Ca2ZnP2", "space_group": "Cmc2_1", "share_of_atoms": 0.5, "formation_energy_eV_per_atom": -1.159, "structure_is_by_analogy": true}], "energy_above_that_mixture_meV_per_atom": -2}, "notes_on_the_results": {"notes": ["Through its 4 As and 1 P, Ca1 shares edges with 6 Ca and 4 Zn, and corners with 11 Ca (Ca–P/As–Ca 108 to 144°) and 2 Zn. Through its 2 As and 3 P, Ca2 shares edges with 4 Ca and 3 Zn, and corners with 11 Ca (Ca–P/As–Ca 97 to 144°) and 4 Zn. Through its 2 As and 2 P, Zn shares edges with 7 Ca, and corners with 6 Ca and 4 Zn (Zn–P/As–Zn 116 to 122°).", "The formation energy is relative to fcc Ca, hcp Zn, black As (not its usual form) and black P (measured enthalpies usually start from red P or else from white P, which lies higher).", "No moments survive from a start with parallel spins.", "The band gap is indirect, from Γ to the zone-boundary point k = (0, 1, 0). The least direct gap lies at Γ. Here k is in the reciprocal axes of the conventional cell."]}, "run_times": {"relaxation_and_ground_state": ["The learned potential PET-MAD, first guess at the structure, which DFT may not use (10 atoms): 13 s on 4 vCPUs (Intel Xeon).", "r²SCAN single point, 2 runs (10 atoms): 17 s (48 k-points, spin-polarised) and 19 s (162 k-points) on 4 vCPUs (AMD EPYC).", "r²SCAN relaxation (10 atoms, 48 k-points, 5 steps): 21 s on 4 vCPUs (AMD EPYC).", "r²SCAN single point with band energies, 2 runs (10 atoms, 48 k-points): 13 s (bands at 9 k-points) and 28 s (bands at 72 k-points) on 4 vCPUs (AMD EPYC).", "Together these used 7.4 vCPU-minutes."]}}